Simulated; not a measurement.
{"title": "GeH₃SiH₃(g) → GeH₂SiH₃* + H*, at two neighbouring rebonded atoms at a step's foot (bare Si and bare Si) on otherwise H-covered Si(001)-2×1 with rebonded SB steps", "sort": "dissociative adsorption", "process": "epitaxy on Si from the vapour, or its doping, pretreatment or contamination", "equation": "GeH₃SiH₃(g) → GeH₂SiH₃* + H*", "surface": "H-covered Si(001)-2×1 with rebonded SB steps: a strip of the top layer, three dimers long, that repeats every eight surface spacings. The steps cross its dimer rows, and the lower terrace's first atoms are bonded to their edges. Each dangling bond bears H, except at the reacting site. The site is two neighbouring rebonded atoms at a step's foot (Si and Si), which are bare. What it costs to uncover a site isn't counted. In the equation, * marks a group on the surface.", "molecules": ["germylsilane"], "series": [{"series": "dissociative adsorption, as the face changes (reaction: GeH₃SiH₃(g) → GeH₂SiH₃* + H*; crystal: Si; cover of the other sites: H)", "what_changes": "the face", "here": "(001)-2×1 with rebonded SB steps, at two neighbouring rebonded atoms at a step's foot (bare Si and bare Si)"}, {"series": "dissociative adsorption, as the reaction changes (crystal: Si; face: (001)-2×1 with rebonded SB steps; cover of the other sites: H; at two neighbouring rebonded atoms at a step's foot (bare Si and bare Si))", "what_changes": "the reaction", "here": "GeH₃SiH₃(g) → GeH₂SiH₃* + H*"}], "method": {"slab": "The slab has 7 atomic layers, and was built at the bulk's r²SCAN+rVV10 lattice constants. Its lowest two layers are held, as is the underside's ending of H. The top's reconstruction and cover were chosen, and weren't tested against others. For this record DFT relaxed all but the 128 held atoms of the slab's 294 (Si₂₀₄H₉₀), in a periodic cell of 15.37 by 30.75 Å at 90° (4.73 nm²) that is 25 Å high.", "dft": "Plane-wave PAW DFT in our DFT code, with a cutoff of 510 eV (around which the plane waves fade out), the single k-point (0.25, 0.25), Gaussian smearing of 0.02 eV and a dipole correction. Each gas is one molecule in a box, at the same cutoff. Structures were converged on r²SCAN+rVV10's own forces, to 0.03 eV/Å unless a doubt says otherwise, by our optimiser, in which a learned potential only chooses the next point. Each energy is then a single point with a search for lower electronic states, magnetic ones included. The values in HSE06-D3(BJ), rev-vdW-DF2 and RPBE are such single points on r²SCAN+rVV10's structures, and not those methods' own minima or saddles. RPBE has no dispersion term, so can put a state that dispersion binds, as it does a large adsorbed molecule, far too high.", "search": "Paths were searched with the potential PET-MAD (PET-MAD-S 1.6, learned from r²SCAN without spin), with D3(BJ) added. From 2 choices of reacting atoms it relaxed 112 poses with the bonds half made, tried to climb from 16 of them to saddles, and drove the bonds from 10 other starts, and found 11 paths, repeats included. 4 of the lowest paths were then tried in DFT. The record gives one that runs downhill from the gas if there is one, and otherwise the lowest, preferring those without side reactions. Each saddle has a negative curvature in DFT, and was followed down on both sides. A lower path, or another reaction altogether, may exist. Any barrier between the gas and the path's start wasn't searched for in DFT.", "zero_point_terms": "They are harmonic, from the vibrations of 15 atoms at and around the reacting bonds, with all the others held. Each is for r²SCAN+rVV10's own states, and needn't suit a method whose value is between others."}, "known_errors": ["This sort of step missed our check against measurements. Against 3 measured activation energies of hydrides' and HCl's sticking on Si(001) and Ge(001), with zero-point terms added and the lowest of our mechanisms for each, r²SCAN+rVV10 was off by 0.33 eV on average (98% of their mean size), and too low in each. On the same structures the error was 0.26 eV (77%) in HSE06-D3(BJ), 0.21 eV (62%) in rev-vdW-DF2, 0.19 eV (57%) in RPBE. An apparent activation energy of sticking is only a rough measure of the saddle's energy from the gas.", "In 94 random steps of this kind, a second search with two to four times the tries found a path more than 0.1 eV lower, or one with no barrier, in 6, where barriers averaged 1.0 eV. Six slower ones hadn't ended, and neither search can find a mechanism that wasn't among its routes.", "On our structures, mostly of non-metals, VASP's single points repeated 133 of r²SCAN+rVV10's barriers to 0.008 eV on average (1% of their mean size), and 159 reaction energies to 0.012 eV (1%). A finer k-mesh moved such values by under 0.01 eV on average (under 1%), and by 0.17 eV at most.", "Energies are electronic ones, extrapolated to no smearing, with no zero-point, thermal or entropy terms and no spin–orbit coupling. They hold for this slab and coverage, and the slab's size wasn't varied for this case."], "reacting_bonds": {"site_and_mechanism": "GeH₂SiH₃ goes to a surface Si atom and H to the other", "bonds_to_form": ["Ge295–Si24", "H300–Si23"], "bonds_to_break": ["Ge295–H300"]}, "outcome": "One saddle was found on the path.", "values": [{"quantity": "barrier", "definition": "The energy of the saddle less that of the path's start.", "eV": {"r²SCAN+rVV10": 0.01, "HSE06-D3(BJ)": 0.02, "rev-vdW-DF2": 0.02, "RPBE": 0.03}, "agreement": "The slab's 3 methods with dispersion span 0.01 eV.", "zero_point_term_to_add_eV": {"r²SCAN+rVV10": -0.01}}, {"quantity": "saddle's energy from the gas", "definition": "The energy of the saddle less that of the reactants apart. It's negative where the saddle lies below the gas's level.", "eV": {"r²SCAN+rVV10": -0.43, "HSE06-D3(BJ)": -0.63, "rev-vdW-DF2": -0.65, "RPBE": 0.09}, "agreement": "The slab's 3 methods with dispersion agree on the sign, and span 0.22 eV, or 51% of r²SCAN+rVV10's value. RPBE, without dispersion, has the opposite sign to r²SCAN+rVV10.", "zero_point_term_to_add_eV": {"r²SCAN+rVV10": -0.02}}, {"quantity": "reverse barrier", "definition": "The energy of the saddle less that of the path's end.", "eV": {"r²SCAN+rVV10": 2.29, "HSE06-D3(BJ)": 2.29, "rev-vdW-DF2": 2.06, "RPBE": 2.22}, "agreement": "The slab's 3 methods with dispersion span 0.23 eV, or 10% of r²SCAN+rVV10's value.", "zero_point_term_to_add_eV": {"r²SCAN+rVV10": -0.06}}, {"quantity": "largest rise", "definition": "Each method's own largest rise from one state to a later one, between the reactants and the products, among the states that it calculated. In r²SCAN+rVV10 it's from the path's start to the saddle.", "eV": {"r²SCAN+rVV10": 0.01, "HSE06-D3(BJ)": 0.02, "rev-vdW-DF2": 0.02, "RPBE": 0.09}, "agreement": "The slab's 3 methods with dispersion span 0.01 eV.", "zero_point_term_to_add_eV": {"r²SCAN+rVV10": -0.01}}, {"quantity": "adsorption energy", "definition": "The energy of the path's start less that of the reactants apart. It's negative where the gas binds, before it reacts. Only places near the reacting sites were searched.", "eV": {"r²SCAN+rVV10": -0.45, "HSE06-D3(BJ)": -0.65, "rev-vdW-DF2": -0.67, "RPBE": 0.06}, "agreement": "The slab's 3 methods with dispersion agree on the sign, and span 0.22 eV, or 49% of r²SCAN+rVV10's value. RPBE, without dispersion, has the opposite sign to r²SCAN+rVV10.", "zero_point_term_to_add_eV": {"r²SCAN+rVV10": -0.01}}, {"quantity": "reaction energy", "definition": "The energy of the path's end less that of the reactants apart. It's negative where the step releases energy. The product is the minimum in which this path ends, and may not be the lowest.", "eV": {"r²SCAN+rVV10": -2.73, "HSE06-D3(BJ)": -2.92, "rev-vdW-DF2": -2.71, "RPBE": -2.13}, "agreement": "The slab's 3 methods with dispersion agree on the sign, and span 0.21 eV, or 8% of r²SCAN+rVV10's value. RPBE, without dispersion, has the same sign as r²SCAN+rVV10.", "zero_point_term_to_add_eV": {"r²SCAN+rVV10": 0.05}}, {"quantity": "reaction energy to the lowest product found", "definition": "The same equation's energy, to the lowest product of a separate search over sites and conformers, which a learned potential proposed and DFT relaxed. No path to that product was calculated. This case's series take this value. Its route or site, before it relaxed: GeH₂SiH₃ goes to a surface Si atom and H to the other. In it Si23 is bonded to H300, Si55, Si54 and Si27; Si24 is bonded to Ge295, Si55, Si56 and Si28; Ge295 is bonded to H302, H301, Si296 and Si24; H300 is bonded to Si23.", "eV": {"r²SCAN+rVV10": -2.78, "HSE06-D3(BJ)": -2.97, "rev-vdW-DF2": -2.77, "RPBE": -2.16}, "agreement": "The slab's 3 methods with dispersion agree on the sign, and span 0.20 eV, or 7% of r²SCAN+rVV10's value. RPBE, without dispersion, has the same sign as r²SCAN+rVV10."}], "rate_constants": {"about": "log₁₀ of rates in s⁻¹ over one saddle at one site, by harmonic transition-state theory. Each takes its method's energies, and r²SCAN+rVV10's quantum vibrations of the atoms that the zero-point terms cover, with those under 50 cm⁻¹ raised to that. The spread is that of the methods with dispersion. It isn't the whole error, since tunnelling, other paths, anharmonic motion and the other atoms' entropy are left out. None is given where a barrier is too low for the theory, or from a molecule that the method binds by under 3kT. They haven't been checked against measurements, and aren't rates of growth or etching.", "tables": [{"of": "From the gas over the saddle. It's for a free site and an ideal gas at 1 Torr, and holds while adsorbed molecules mostly desorb again. None is given where they would mostly fill the site.", "rates": [{"celsius": 400, "log10_per_second": {"r²SCAN+rVV10": 3.9, "HSE06-D3(BJ)": null, "rev-vdW-DF2": null, "RPBE": 0.0}}, {"celsius": 600, "log10_per_second": {"r²SCAN+rVV10": 3.3, "HSE06-D3(BJ)": 4.4, "rev-vdW-DF2": null, "RPBE": 0.3}}, {"celsius": 800, "log10_per_second": {"r²SCAN+rVV10": 3.0, "HSE06-D3(BJ)": 3.9, "rev-vdW-DF2": 4.0, "RPBE": 0.5}, "spread_in_decades": 1.0}, {"celsius": 1000, "log10_per_second": {"r²SCAN+rVV10": 2.8, "HSE06-D3(BJ)": 3.5, "rev-vdW-DF2": 3.6, "RPBE": 0.7}, "spread_in_decades": 0.8}]}, {"of": "Backwards from the path's end over the saddle.", "rates": [{"celsius": 400, "log10_per_second": {"r²SCAN+rVV10": -4.3, "HSE06-D3(BJ)": -4.4, "rev-vdW-DF2": -2.6, "RPBE": -3.8}, "spread_in_decades": 1.8}, {"celsius": 600, "log10_per_second": {"r²SCAN+rVV10": -0.5, "HSE06-D3(BJ)": -0.5, "rev-vdW-DF2": 0.8, "RPBE": -0.1}, "spread_in_decades": 1.3}, {"celsius": 800, "log10_per_second": {"r²SCAN+rVV10": 1.9, "HSE06-D3(BJ)": 1.9, "rev-vdW-DF2": 3.0, "RPBE": 2.3}, "spread_in_decades": 1.1}, {"celsius": 1000, "log10_per_second": {"r²SCAN+rVV10": 3.6, "HSE06-D3(BJ)": 3.6, "rev-vdW-DF2": 4.5, "RPBE": 3.9}, "spread_in_decades": 0.9}]}]}, "states": {"about": "All of these are r²SCAN+rVV10's, unless a key names another method. An atom's number is its place in the cell, and a bonded neighbour is any atom within about 1.3 times the sum of the covalent radii, which at a saddle can be a mere contact. Energies count from the surface before the step, with any arriving gas far away. An imaginary wavenumber is from DFT's curvature along a direction that the optimiser's model gave, so its size is a lower limit. Stiff vibrations are the harmonic ones above 1300 cm⁻¹, of the atoms around the reacting bonds alone. Bader's charges are left out where their basins were doubtful, and on a slab with covalent bonds between like atoms, where their signs can mislead. Löwdin's are on another scale, and are too positive by the electrons that their orbitals miss, as their mean shows. Atoms' moments are Hirshfeld's. A slab's gap and edges are those of the whole thin slab at its k-points, surface states and underside included, so they aren't the material's own. Those points omit Γ, so they can overstate even the slab's gap, and serve only to compare states. Where a molecule has no bound empty level, its LUMO is a state of its box. The dipole is the whole cell's, and is positive where its positive end is on top.", "in_order": [{"state": "the surface before the step", "is": "a minimum", "bonded_neighbours_Å": {"Si23": "Si55 2.37, Si54 2.38, Si27 2.50", "Si24": "Si55 2.37, Si56 2.38, Si28 2.50"}, "loewdin_charges_e": {"Si23": 0.04, "Si24": 0.04, "mean of all atoms": 0.04}, "moments_muB": {"cell": 0.0, "Si24": -0.59, "Si23": 0.59}, "gap_eV": {"r²SCAN+rVV10": 1.2, "HSE06-D3(BJ)": 1.56}, "band_edges_from_the_vacuum_eV": {"r²SCAN+rVV10": {"highest_filled": -5.09, "lowest_empty": -3.89}, "HSE06-D3(BJ)": {"highest_filled": -5.27, "lowest_empty": -3.71}}, "dipole_e_Å": 0.45}, {"state": "the arriving gas", "is": "a molecule of GeSiH₆", "lengths_Å": {"Ge295–H300": 1.52}, "stiff_vibrations_per_cm": [2136, 2145, 2146, 2218, 2227, 2227], "bonded_neighbours_Å": {"Ge295": "H300 1.52, H301 1.52, H302 1.52, Si296 2.36", "H300": "Ge295 1.52"}, "loewdin_charges_e": {"Ge295": 0.24, "H300": -0.03, "mean of all atoms": 0.05}, "homo_lumo_gap_eV": {"r²SCAN+rVV10": 7.11, "HSE06-D3(BJ)": 7.27}}, {"state": "the path's start", "is": "a minimum", "energy_eV": -0.45, "lengths_Å": {"Ge295–Si24": 3.77, "H300–Si23": 1.71, "Ge295–H300": 1.66}, "stiff_vibrations_per_cm": [1679, 2114, 2166, 2190, 2222, 2260], "bonded_neighbours_Å": {"Si23": "H300 1.71, Si55 2.36, Si54 2.39, Si27 2.49", "Si24": "Si55 2.40, Si56 2.45, Si28 2.57", "Ge295": "H302 1.52, H301 1.53, H300 1.66, Si296 2.36", "H300": "Ge295 1.66, Si23 1.71"}, "loewdin_charges_e": {"Si23": 0.24, "Si24": -0.2, "Ge295": 0.36, "H300": -0.09, "mean of all atoms": 0.04}, "gap_eV": {"r²SCAN+rVV10": 0.94, "HSE06-D3(BJ)": 1.31}, "dipole_e_Å": 0.78}, {"state": "the saddle", "is": "a saddle", "energy_eV": -0.43, "lengths_Å": {"Ge295–Si24": 3.43, "H300–Si23": 1.69, "Ge295–H300": 1.72}, "angles_deg": {"H300–Ge295–Si24": 71, "Ge295–H300–Si23": 168}, "imaginary_wavenumber_per_cm": 34, "stiff_vibrations_per_cm": [1507, 2084, 2152, 2184, 2209, 2245], "bonded_neighbours_Å": {"Si23": "H300 1.69, Si55 2.36, Si54 2.40, Si27 2.49", "Si24": "Si55 2.38, Si56 2.45, Si28 2.55", "Ge295": "H302 1.52, H301 1.54, H300 1.72, Si296 2.35", "H300": "Si23 1.69, Ge295 1.72"}, "loewdin_charges_e": {"Si23": 0.21, "Si24": -0.15, "Ge295": 0.31, "H300": -0.09, "mean of all atoms": 0.04}, "gap_eV": {"r²SCAN+rVV10": 1.02, "HSE06-D3(BJ)": 1.36}, "dipole_e_Å": 0.68}, {"state": "the path's end", "is": "a minimum", "energy_eV": -2.73, "lengths_Å": {"Ge295–Si24": 2.38, "H300–Si23": 1.49, "Ge295–H300": 3.88}, "stiff_vibrations_per_cm": [2085, 2094, 2155, 2206, 2219, 2220], "bonded_neighbours_Å": {"Si23": "H300 1.49, Si55 2.38, Si54 2.40, Si27 2.51", "Si24": "Ge295 2.38, Si55 2.39, Si56 2.40, Si28 2.50", "Ge295": "H302 1.53, H301 1.53, Si296 2.36, Si24 2.38", "H300": "Si23 1.49"}, "loewdin_charges_e": {"Si23": 0.17, "Si24": 0.07, "Ge295": 0.11, "H300": -0.05, "mean of all atoms": 0.04}, "gap_eV": {"r²SCAN+rVV10": 1.42, "HSE06-D3(BJ)": 1.85}, "dipole_e_Å": 0.49}]}, "structures": {"about": "Positions in Å of the reacting groups and the atoms that hold them, with the vacuum along +z. The slab is periodic in its plane, so two bonded atoms may be printed a cell apart. The minima and saddles are r²SCAN+rVV10's.", "the path's start": "Si23 7.77 10.70 13.48; Si24 11.47 10.55 14.02; Si27 7.76 13.19 13.53; Si28 11.46 13.08 13.59; Si54 5.74 9.85 12.56; Si55 9.74 9.85 12.49; Si56 13.36 9.89 12.62; Ge295 8.77 9.84 16.55; Si296 10.11 7.95 16.14; H297 9.96 7.64 14.69; H298 11.50 8.25 16.52; H299 9.57 6.80 16.92; H300 8.06 10.23 15.09; H301 7.44 9.62 17.27; H302 9.38 11.15 17.01", "the saddle": "Si23 7.79 10.70 13.53; Si24 11.42 10.58 13.94; Si27 7.76 13.19 13.53; Si28 11.46 13.10 13.58; Si54 5.75 9.85 12.59; Si55 9.70 9.85 12.45; Si56 13.37 9.89 12.62; Ge295 9.23 9.96 16.51; Si296 10.40 7.97 16.09; H297 10.11 7.64 14.67; H298 11.84 8.21 16.31; H299 9.91 6.84 16.94; H300 8.35 10.33 15.08; H301 7.90 9.82 17.26; H302 9.93 11.20 17.04", "the path's end": "Si23 7.71 10.64 13.74; Si24 11.51 10.67 13.75; Si27 7.75 13.14 13.57; Si28 11.47 13.16 13.53; Si54 5.77 9.88 12.56; Si55 9.61 9.85 12.54; Si56 13.45 9.88 12.57; Ge295 11.48 10.29 16.09; Si296 11.47 8.04 16.81; H297 10.28 7.36 16.24; H298 12.70 7.37 16.31; H299 11.43 7.94 18.29; H300 7.72 10.15 15.15; H301 10.25 11.02 16.63; H302 12.70 11.02 16.67"}, "run_times": ["relaxations with the learned potential PET-MAD and D3(BJ) (294 atoms): 71 s on 8 vCPUs (AMD EPYC).", "r²SCAN+rVV10 relaxation in our DFT code, with the learned potential PET-MAD choosing the steps, 9 runs (294 to 302 atoms): 147 to 1,146 s each on 16 vCPUs (AMD EPYC, Intel Xeon).", "a run of our DFT code that needed more memory, 21 runs (294 to 302 atoms): 118 to 825 s each on 16 vCPUs (AMD EPYC, AMD EPYC 9755, Intel Xeon, Intel Xeon 6975P-C).", "r²SCAN+rVV10 single point in our DFT code, with a search for lower electronic states, 14 runs (294 to 302 atoms): 254 to 1,075 s each on 32 vCPUs (AMD EPYC, AMD EPYC 9755, Intel Xeon, Intel Xeon 6975P-C).", "search for the step's paths with the learned potential PET-MAD and D3(BJ) (302 atoms): 3,361 s on 16 vCPUs (Intel Xeon).", "r²SCAN+rVV10 relaxation of a molecule in our DFT code, with the learned potential PET-MAD choosing the steps (8 atoms): 19 s on 8 vCPUs (AMD EPYC).", "r²SCAN+rVV10 single point of a molecule in our DFT code, with a search for lower electronic states (8 atoms): 21 s on 8 vCPUs (AMD EPYC).", "r²SCAN+rVV10 search for saddles and their ends in our DFT code, with the learned potential PET-MAD choosing the steps (302 atoms): 9,699 s on 32 vCPUs (Intel Xeon).", "r²SCAN+rVV10 relaxation in our DFT code, with the learned potential PET-MAD choosing the steps, 2 runs (302 atoms): 466 to 3,233 s each on 32 vCPUs (Intel Xeon).", "search for the lowest product with the learned potential PET-MAD and D3(BJ) (302 atoms): 863 s on 16 vCPUs (AMD EPYC).", "rev-vdW-DF2 single point in our DFT code, with a search for lower electronic states, 2 runs (294 to 302 atoms): 193 to 228 s each on 32 vCPUs (AMD EPYC, Intel Xeon 6975P-C).", "RPBE single point in our DFT code, with a search for lower electronic states, 2 runs (294 to 302 atoms): 296 to 455 s each on 16 vCPUs (AMD EPYC, AMD EPYC 9755).", "HSE06-D3(BJ) single point in our DFT code, with a search for lower electronic states (302 atoms): 56 s on one H100.", "ωB97M-V single point in our DFT code, with a search for lower electronic states (302 atoms): 230 s on one H100.", "rev-vdW-DF2 single point of a molecule in our DFT code, with a search for lower electronic states (8 atoms): 23 s on 8 vCPUs (Intel Xeon).", "RPBE single point of a molecule in our DFT code, with a search for lower electronic states (8 atoms): 13 s on 8 vCPUs (Intel Xeon).", "HSE06-D3(BJ) single point of a molecule in our DFT code, with a search for lower electronic states (8 atoms): 26 s on 8 vCPUs (Intel Xeon).", "HSE06-D3(BJ) single point in our DFT code, with a search for lower electronic states (294 atoms): 47 s on one H200.", "rev-vdW-DF2 single points on 3 structures in our DFT code, with a search for lower electronic states (302 atoms): 510 s on 32 vCPUs (Intel Xeon).", "RPBE single points on 3 structures in our DFT code, with a search for lower electronic states (302 atoms): 761 s on 16 vCPUs (Intel Xeon).", "HSE06-D3(BJ) single points on 3 structures in our DFT code, with a search for lower electronic states (302 atoms): 8,387 s on 32 vCPUs (Intel Xeon).", "r²SCAN+rVV10 force constants by finite differences in our DFT code, 4 runs (294 to 302 atoms): 2,918 to 5,870 s each on 16 vCPUs (AMD EPYC, Intel Xeon).", "r²SCAN+rVV10 force constants by finite differences in our DFT code (8 atoms): 204 s on 8 vCPUs (Intel Xeon)."]}